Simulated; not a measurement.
{"formula": "K3ScF6", "space_group": "P2_1/c", "property": "relaxed structure and formation energy", "method": {"name": "r²SCAN", "program": "our DFT code", "known_error": "On oxides and halides in our tests, it missed measured formation enthalpies by 0.07 eV per atom and volumes by 1% on average. Its competing phases and elements may have used any of our builds. Put on one zero, their energies agreed within 0.13 meV per atom in nine of ten, but about one magnetic run in fifty ended in another state."}, "notes": ["A learned potential took the relaxation's first steps, and DFT finished it. No distortion of lower symmetry was looked for, except any that an order of spins or orbitals brings, so the crystal may be unstable against one.", "The hull is built from a list of measured and predicted phases of these elements, in the same method. Most of those were relaxed by a learned potential and then loosely by DFT, which in a few left the potential's cell as it was.", "In our tests the cohesive energies of 22 transition metals missed by 0.4 eV per atom on average, and a compound carries its elements' errors in proportion.", "A label such as K1 counts that element's sites, in the structure's order.", "The formation energy is relative to bcc K, hcp Sc (ferromagnetic in r²SCAN, unlike the real metal; the moments lower that metal by about 40 meV per Sc atom) and F₂ molecules.", "The gap of a halide in r²SCAN is typically 25 to 35% too narrow, by our tests."], "structure": {"cell": {"a": 6.138, "b": 6.397, "c": 10.634, "beta": 124.73}, "sites": [["K", "2a", 0, 0, 0], ["K", "4e", 0.2294, 0.0533, 0.7464], ["Sc", "2d", 0.5, 0, 0.5], ["F", "4e", 0.1894, 0.1746, 0.4552], ["F", "4e", 0.2676, 0.7415, 0.4339], ["F", "4e", 0.3877, 0.0494, 0.2832]], "relaxed_in": "r²SCAN", "before_relaxation": {"source": "a calculated one from the Open Quantum Materials Database", "space_group": "P2_1/c", "cell": {"a": 6.023, "b": 6.271, "c": 10.391, "beta": 124.74}, "sites": [["K", "2a", 0, 0, 0], ["K", "4e", 0.2299, 0.0534, 0.7466], ["Sc", "2d", 0.5, 0, 0.5], ["F", "4e", 0.1834, 0.1764, 0.454], ["F", "4e", 0.2653, 0.7357, 0.433], ["F", "4e", 0.3883, 0.0501, 0.2792]]}}, "values": {"formation_energy_eV_per_atom": -3.567, "energy_above_hull_meV_per_atom": 0, "cohesive_energy_eV_per_atom": 4.75, "band_gap_eV": 7.67, "gap_is_direct": false, "least_direct_gap_eV": 7.76, "density_g_per_cm3": 2.67, "volume_Å3_per_atom": 17.16, "magnetic_order": "none", "dimensions_of_bonding": 3, "is_polar": false, "nearest_neighbours_Å": {"Sc–F": 2.02, "K–F": 2.56}, "neighbours": {"K1": "6 F (2 at 2.56, 2 at 2.58 and 2 at 2.63 Å) [KF₆ octahedron, angles 84 to 96°]", "K2": "8 F at 2.63 to 3.25 Å [1 more F at 3.68 Å]", "Sc": "6 F (4 at 2.02 and 2 at 2.03 Å) [ScF₆ octahedron]", "F1": "1 Sc at 2.02 Å and 4 K at 2.56 to 3.06 Å", "F2": "1 Sc at 2.03 Å and 4 K (3 at 2.63 to 2.84 and 1 at 3.25 Å)", "F3": "1 Sc at 2.02 Å and 3 K (1 at 2.58, 1 at 2.63 and 1 at 2.67 Å)"}, "shortest_distances_of_other_pairs_Å": {"K–K": 3.58, "K–Sc": 3.62}, "lowest_mixture_of_other_formulas": [{"formula": "K2ScF5", "space_group": "C2/m", "share_of_atoms": 0.8, "formation_energy_eV_per_atom": -3.699, "structure_is_by_analogy": true}, {"formula": "KF", "space_group": "Fm-3m", "share_of_atoms": 0.2, "formation_energy_eV_per_atom": -2.929, "structure_is_from": "the Materials Project"}], "energy_above_that_mixture_meV_per_atom": -21}, "notes_on_the_results": {"notes": ["An estimate puts this formula's other structure higher. It rests on a stored DFT result in ABINIT's r²SCAN, shifted by a fit to the scale of our DFT code's r²SCAN. Only the shift depends on a structure that a learned potential relaxed. The nearest is in space group Fm-3m, and is estimated to lie about 50 meV per atom higher.", "The relaxed crystal is itself among the listed phases, one built by analogy with a form of K₃YF₆.", "No moments survive from a start with parallel spins.", "The band gap is indirect, from the zone-boundary point k = (0.5, 0, 0) to Γ. The least direct gap lies at Γ. Here k is in the reciprocal axes of the conventional cell."]}, "run_times": {"relaxation_and_ground_state": ["The learned potential PET-MAD, first guess at the structure, which DFT may not use (20 atoms): 12 s on 4 vCPUs (AMD EPYC).", "Our DFT code, r²SCAN single point (20 atoms, 36 k-points, spin-polarised): 26 s on 4 vCPUs (Intel Xeon).", "Our DFT code, r²SCAN single point (20 atoms, 120 k-points): 7 s on 16 vCPUs (AMD EPYC).", "Our DFT code, r²SCAN relaxation (20 atoms, 36 k-points, 4 steps): 6 s on 16 vCPUs (AMD EPYC).", "Our DFT code, r²SCAN single point with band energies, 2 runs (20 atoms, 36 k-points): 6 s (bands at 39 k-points) and 7 s (bands at 85 k-points) on 16 vCPUs (AMD EPYC).", "Together these used 9.5 vCPU-minutes."]}}